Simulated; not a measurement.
{"material": "amorphous Sn₈₀Hf₂₀ oxide", "family": "amorphous oxide semiconductors", "design": {"base": "Sn", "second": "Hf", "second_percent": 20, "third": null, "third_percent": 0, "fourth": null, "fourth_percent": 0}, "nominal_atomic_percent": {"Hf": 6.67, "O": 66.67, "Sn": 26.67}, "method": "One cell of this glass, which learned potentials quenched from the melt and DFT then relaxed. One cell's values scatter about the glass's. Springs kept the hot anions from pairing. So fast a quench leaves more disorder than a real glass has, and the composition may really crystallise or unmix. VASP then calculated the cells in r²SCAN+rVV10 at one k-point, without spin. A cell counts as relaxed if no force is over 0.15 eV/Å. A learned potential proposes how the ions follow a strain or a field, and directions in which it slides are pinned. That can leave one cell's modulus a fifth too high. The moduli are Voigt's averages, an upper bound. Neighbours are counted within 1.32 times the cation's usual distance to its three nearest anions, and their means are over the cations. The mean bond length averages each kind of bond's median. The formation energy is from the elements' crystals and molecules, whose runs had their own cutoff and k-meshes, with no correction. The electrons' responses are plain r²SCAN's. The spectrum is of independent electrons on a finer mesh, with the empty bands raised by HSE06's shift. Tauc's line is fitted where α is 30,000 to 200,000 per cm, and no gap is given where it ends well below the cells' lowest transitions. The index is at 633 nm, from ε∞ in a finite field, with that spectrum's dispersion.", "check_against_measurements": {"summary": "Against measurements on dense films and bulk glasses of oxides and oxynitrides, this method's mean error, and its root-mean-square error in a change, were: density 1% low and 5% (45 cases); Young's modulus 18% low and 21% (29 cases); index 1% high and 3% (34 cases); dielectric constant κ 3% low and 37% (76 cases); Tauc gap 13% low and 23% (31 cases, and 1 with no value). Over amorphous materials of all sorts, they were 1% high and 2% for 50 bond lengths, and 1% high and 13% for 53 coordination numbers. No formation energy or thermal conductivity was compared.", "properties": {"density": {"bar": "met", "least_change_taken_as_resolved": "12%"}, "Young's modulus": {"bar": "missed, with an error in a change of 21% (23% among films), against a bar of 11% and 64% for predicting no change", "least_change_taken_as_resolved": "26%"}, "refractive index": {"bar": "missed, with an error in a change of 4.1% among films, against a bar of 3.5% and 19% for predicting no change", "least_change_taken_as_resolved": "7%"}, "dielectric constant κ": {"bar": "missed, with an error in a change of 37% (45% among films), against a bar of 15% and 90% for predicting no change", "least_change_taken_as_resolved": "57%"}, "mean bond length": {"bar": "missed, with an error in a change of 2.7% among films, against a bar of 2% and 22% for predicting no change", "least_change_taken_as_resolved": "4%"}, "mean coordination number": {"bar": "missed, with an error in a change of 13% (15% among films), against a bar of 10% and 69% for predicting no change", "least_change_taken_as_resolved": "17%"}}}, "atoms_in_the_cell": {"Hf": 7, "O": 68, "Sn": 27}, "density_g_per_cm3": 7.234, "youngs_modulus_gpa": 145.113, "mean_coordination": 6.088, "mean_bond_length_angstrom": 2.086, "formation_energy_ev_per_atom": -2.138, "bulk_modulus_gpa": 120.256, "shear_modulus_gpa": 55.861, "failures": [], "structure_from_the_learned_potential": {"cubic_cell_side_angstrom": 10.84, "positions_angstrom": {"Hf": [[4.501, 2.476, 3.455], [0.379, 3.379, 0.905], [8.59, 7.177, 5.1], [8.619, 6.351, 8.362], [1.19, 7.463, 7.168], [3.085, 8.184, 0.141], [6.593, 4.611, 10.06]], "O": [[0.466, 4.172, 5.431], [10.151, 2.976, 7.554], [8.45, 4.435, 9.153], [10.623, 6.848, 5.552], [3.908, 1.857, 9.936], [7.098, 10.592, 7.608], [2.674, 1.431, 3.458], [9.149, 9.105, 4.271], [7.072, 2.54, 10.105], [5.026, 3.86, 0.394], [5.5, 10.642, 5.191], [7.869, 2.333, 7.126], [8.045, 5.626, 6.416], [9.295, 6.016, 3.391], [2.506, 3.066, 7.996], [4.998, 2.047, 7.449], [5.134, 5.589, 6.055], [6.416, 2.225, 2.323], [10.731, 6.034, 8.059], [2.081, 6.657, 1.023], [2.229, 5.553, 6.956], [9.501, 6.854, 10.21], [6.737, 6.395, 9.043], [9.308, 3.221, 1.585], [6.847, 6.043, 3.894], [7.878, 8.945, 9.621], [8.391, 3.509, 4.606], [10.668, 5.366, 1.025], [2.329, 6.274, 4.137], [2.947, 0.036, 6.302], [4.622, 6.959, 1.765], [0.504, 7.629, 2.931], [6.831, 8.319, 4.875], [4.095, 8.272, 4.542], [3.106, 3.186, 5.052], [5.747, 8.216, 7.414], [5.781, 2.839, 4.985], [4.264, 4.415, 3.135], [1.702, 7.711, 9.396], [1.172, 4.466, 9.633], [1.508, 8.841, 5.594], [7.174, 5.494, 0.895], [0.966, 4.004, 2.903], [10.459, 2.338, 10.165], [8.631, 7.974, 7.074], [6.362, 9.24, 2.395], [0.099, 9.11, 7.812], [2.505, 3.783, 0.763], [3.676, 5.958, 10.088], [8.685, 8.152, 1.741], [4.345, 10.276, 8.26], [7.772, 1.008, 4.767], [1.44, 0.514, 8.499], [2.076, 10.053, 0.047], [3.235, 9.119, 2.093], [4.291, 1.126, 1.767], [9.363, 0.389, 9.2], [10.086, 9.966, 0.612], [3.266, 7.742, 7.257], [6.324, 10.743, 10.736], [0.836, 1.65, 5.989], [8.407, 0.09, 2.349], [9.742, 0.091, 6.408], [4.806, 8.22, 9.968], [1.094, 10.175, 3.162], [5.031, 4.565, 8.597], [1.066, 1.401, 1.085], [10.192, 1.779, 3.909]], "Sn": [[3.386, 5.083, 5.362], [9.499, 2.072, 5.826], [0.936, 10.589, 6.587], [5.561, 1.771, 0.383], [3.354, 1.18, 8.044], [2.486, 0.193, 1.836], [8.951, 9.774, 7.872], [4.324, 9.292, 6.351], [3.657, 5.276, 1.418], [7.931, 9.738, 0.685], [3.369, 3.873, 9.67], [0.385, 0.365, 10.236], [8.368, 2.218, 2.953], [1.266, 2.573, 4.298], [10.226, 9.317, 2.592], [2.202, 8.394, 3.717], [7.303, 10.067, 4.006], [6.775, 4.574, 5.277], [6.344, 1.264, 6.347], [8.811, 2.422, 9.005], [0.347, 5.688, 3.956], [0.849, 4.184, 7.533], [6.007, 9.537, 9.021], [5.639, 7.58, 3.342], [8.891, 6.179, 1.366], [0.633, 6.308, 10.257], [4.762, 6.642, 8.349]]}}, "structure_relaxed_by_dft": {"cubic_cell_side_angstrom": 10.836, "positions_angstrom": {"Hf": [[4.508, 2.452, 3.461], [0.392, 3.379, 0.891], [8.601, 7.183, 5.1], [8.614, 6.348, 8.355], [1.199, 7.46, 7.181], [3.089, 8.157, 0.156], [6.576, 4.622, 10.064]], "O": [[0.48, 4.171, 5.43], [10.133, 2.986, 7.546], [8.433, 4.439, 9.153], [10.627, 6.849, 5.548], [3.902, 1.857, 9.935], [7.1, 10.58, 7.583], [2.679, 1.422, 3.458], [9.141, 9.104, 4.262], [7.066, 2.553, 10.106], [5.02, 3.857, 0.393], [5.489, 10.655, 5.164], [7.862, 2.327, 7.132], [8.047, 5.625, 6.412], [9.295, 6.018, 3.395], [2.49, 3.059, 7.994], [4.993, 2.055, 7.448], [5.148, 5.6, 6.026], [6.412, 2.227, 2.333], [10.718, 6.028, 8.044], [2.058, 6.646, 1.033], [2.237, 5.55, 6.969], [9.487, 6.86, 10.211], [6.73, 6.4, 9.043], [9.302, 3.22, 1.572], [6.854, 6.034, 3.866], [7.873, 8.934, 9.62], [8.402, 3.511, 4.602], [10.653, 5.356, 1.029], [2.339, 6.264, 4.132], [2.945, 0.034, 6.297], [4.595, 6.961, 1.77], [0.509, 7.626, 2.919], [6.83, 8.314, 4.872], [4.097, 8.271, 4.536], [3.11, 3.177, 5.05], [5.752, 8.22, 7.408], [5.789, 2.841, 4.991], [4.265, 4.398, 3.134], [1.709, 7.685, 9.379], [1.165, 4.469, 9.634], [1.508, 8.835, 5.592], [7.157, 5.5, 0.902], [0.97, 3.992, 2.895], [10.464, 2.332, 10.151], [8.634, 7.972, 7.068], [6.365, 9.23, 2.381], [0.106, 9.105, 7.823], [2.499, 3.778, 0.757], [3.692, 5.976, 10.124], [8.681, 8.141, 1.735], [4.358, 10.288, 8.244], [7.774, 1.004, 4.771], [1.438, 0.512, 8.5], [2.06, 10.015, 0.054], [3.231, 9.113, 2.097], [4.286, 1.128, 1.768], [9.351, 0.388, 9.202], [10.078, 9.964, 0.613], [3.269, 7.744, 7.248], [6.341, 10.757, 10.725], [0.835, 1.646, 5.989], [8.392, 0.098, 2.338], [9.741, 0.085, 6.402], [4.8, 8.24, 9.957], [1.093, 10.174, 3.172], [5.001, 4.589, 8.584], [1.072, 1.398, 1.079], [10.191, 1.768, 3.906]], "Sn": [[3.391, 5.075, 5.372], [9.491, 2.063, 5.824], [0.938, 10.582, 6.587], [5.557, 1.775, 0.386], [3.348, 1.185, 8.043], [2.483, 0.186, 1.835], [8.953, 9.767, 7.872], [4.33, 9.295, 6.34], [3.644, 5.264, 1.431], [7.923, 9.724, 0.689], [3.358, 3.878, 9.664], [0.385, 0.357, 10.233], [8.372, 2.22, 2.948], [1.267, 2.564, 4.296], [10.226, 9.312, 2.591], [2.202, 8.384, 3.72], [7.295, 10.066, 4.001], [6.783, 4.575, 5.263], [6.34, 1.266, 6.349], [8.803, 2.425, 9.003], [0.354, 5.676, 3.953], [0.842, 4.18, 7.531], [6.012, 9.546, 9.012], [5.638, 7.571, 3.339], [8.881, 6.167, 1.375], [0.616, 6.309, 10.262], [4.757, 6.668, 8.363]]}}, "run_times": ["melt and quench on the learned potential PET-MAD-S 1.6, 6 runs (99 to 102 atoms): 2,344 to 3,957 s each on 16 vCPUs (AMD EPYC, Intel Xeon).", "r²SCAN+rVV10 relaxation in VASP, 6 runs (99 to 102 atoms): 648 to 2,066 s each on 16 vCPUs (AMD EPYC, Intel Xeon).", "r²SCAN response to a field in VASP, 4 runs (99 to 102 atoms): 1,367 to 3,152 s each on 16 vCPUs (AMD EPYC, Intel Xeon).", "r²SCAN response to a field in VASP (again, by damped steps, as the Born charges had missed their sum rule) (102 atoms): 3,087 s on 16 vCPUs (AMD EPYC).", "r²SCAN+rVV10 force constants in VASP, 4 runs (99 to 102 atoms): 741 to 1,449 s each on 16 vCPUs (AMD EPYC, Intel Xeon).", "r²SCAN+rVV10 elastic constants in VASP, 6 runs (99 to 102 atoms): 1,223 to 1,952 s each on 16 vCPUs (AMD EPYC, Intel Xeon).", "HSE06 levels in VASP, 4 runs (99 to 102 atoms): 265 to 441 s each on 16 vCPUs (AMD EPYC).", "r²SCAN optical spectrum in VASP, 4 runs (99 to 102 atoms): 1,294 to 2,002 s each on 16 vCPUs (AMD EPYC, Intel Xeon)."]}